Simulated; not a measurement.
{"formula": "NbMnP", "space_group": "P2_1/m", "property": "magnetic ground state among collinear orders", "method": {"name": "r²SCAN", "program": "dft", "known_error": "On metals of V to Ni other than oxides and halides in our tests, it told rightly whether a magnet has a net moment or is an antiferromagnet in 82 of 96, made strong magnets' net moments 14% too large on average, and gave moments to 13 of 22 that have no magnetic order. Its competing phases and elements may have used any of our builds. Put on one zero, their energies agreed within 0.13 meV per atom in nine of ten, but about one magnetic run in fifty ended in another state."}, "notes": ["The moments are spins alone, and a site's is that within a sphere whose radius is about 0.4 of its atom's shortest bond.", "A label such as Nb1 counts that element's sites, in the structure's order.", "The polarisation is averaged over about 0.1 eV.", "Moments that are too large can reverse the polarisation's sign, as they do in iron.", "In our tests r²SCAN made most magnetic metals' net moments too large, a few by over half. A weak moment can be several times too large, and even a large one may not be real."], "caution": "Some of these results are doubtful; see the notes after them.", "structure": {"cell": {"a": 6.35, "b": 3.486, "c": 10.986, "beta": 90.11}, "sites": [["Nb", "2e", 0.0287, 0.25, 0.2175], ["Nb", "2e", 0.5376, 0.25, 0.1163], ["Nb", "2e", 0.6455, 0.25, 0.4157], ["Mn", "2e", 0.0082, 0.25, 0.5873], ["Mn", "2e", 0.1391, 0.25, 0.9589], ["Mn", "2e", 0.637, 0.25, 0.7052], ["P", "2e", 0.2415, 0.25, 0.4203], ["P", "2e", 0.2655, 0.25, 0.7505], ["P", "2e", 0.7619, 0.25, 0.9134]], "relaxed_in": "r²SCAN", "starting_structure": "a calculated one from the Alexandria database"}, "values": {"magnetic_order": "ferrimagnetic", "kind_of_order_is_decided_in_this_method": false, "net_moment_μB_per_formula_unit": 0.65, "magnetisation_T": 0.19, "site_moments_μB": {"Nb1": -0.13, "Nb2": -0.04, "Mn1": 2.45, "Mn2": 2.38, "Mn3": -2.63}, "spin_polarisation_at_fermi_level_percent": 25, "list_of_orders": [{"order": "the ground state's order (spins opposed in none of the Mn1–Mn1 pairs at 2.55 Å, none of the Mn2–Mn2 pairs at 2.65 Å, all of the Mn1–Mn3 pairs at 2.67 Å, all at 4.18 Å and none of the Mn1–Mn2 pairs at 4.21 Å)", "energy_meV_per_magnetic_atom": -94}, {"order": "spins opposed in none of the Mn1–Mn1 pairs at 2.55 Å, all of the Mn2–Mn2 pairs at 2.65 Å, all of the Mn1–Mn3 pairs at 2.67 Å, all at 4.18 Å and none of the Mn1–Mn2 pairs at 4.21 Å", "energy_meV_per_magnetic_atom": -94}, {"order": "spins opposed in none of the Mn1–Mn1 pairs at 2.55 Å, none of the Mn2–Mn2 pairs at 2.65 Å, none of the Mn1–Mn3 pairs at 2.67 Å, all at 4.18 Å and all of the Mn1–Mn2 pairs at 4.21 Å", "energy_meV_per_magnetic_atom": -92}, {"order": "spins opposed in all of the Mn1–Mn1 pairs at 2.55 Å, none of the Mn2–Mn2 pairs at 2.65 Å, none of the Mn1–Mn3 pairs at 2.67 Å, none at 4.18 Å and all of the Mn1–Mn2 pairs at 4.21 Å", "energy_meV_per_magnetic_atom": -53}, {"order": "parallel spins", "energy_meV_per_magnetic_atom": 0}]}, "ground_state": {"method": "r²SCAN", "program": "dft", "energy_above_hull_meV_per_atom": 19}, "notes_on_the_results": {"notes": ["By their coarse meshes of k-points, the list's energies can be several meV off.", "The crystal lies 19 meV per atom above another structure of this formula, one from the Materials Project in space group Pnma.", "The magnetic order is undecided, since the lowest states are too close to rank with confidence. One of them has opposed spins and no net moment, and the values are for another. Spins are parallel out to 2.64 Å, and opposed in all of the Mn1–Mn3 pairs at 2.69 Å and in none of the Mn1–Mn1 pairs at 3.49 Å.", "This is the lowest state found from 50 collinear starts. The list's distances and energies, per Mn, are from rougher runs with fewer k-points, on the structure relaxed from parallel spins. With the two compared states relaxed and with the full k-points, this state lies 108 meV per Mn below parallel spins. The list leaves out further states, from −86 up.", "By our own fit to the orders' energies, the couplings compete. So a non-collinear order, which this search leaves out, may be lower."]}}